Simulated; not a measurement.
{"property": "hyperfine couplings of a paramagnetic defect, as ESR and ENDOR would see them", "host": "β-Ga₂O₃", "formula": "Ga2O3", "defect": "Fe on a site of Ga next to Hf on a site of Ga", "symbol": "Fe_Ga–Hf_Ga", "charge": 0, "spin_S": "2", "lies_on": "site 2 of Ga's 2 kinds (6 O at a mean 2.00 Å in the crystal) and site 2 of Ga's 2 kinds (6 O at a mean 2.00 Å in the crystal)", "method": "Every coupling is calculated by DFT, and not measured, in the plane-wave PAW program VASP 6.6.1 (a patched build), with the tensors as in Szász, Hornos, Marsman and Gali (Phys. Rev. B 88, 075202). Each is under its method's name: the screened hybrid HSE06; DD-PBE0, an unscreened hybrid with a share of 1/ε∞ = 0.265 of exact exchange (with ε∞ from r²SCAN in our DFT code); the meta-GGA r²SCAN; or the GGA PBEsol. With less exact exchange a trapped carrier tends to spread further. The cell has 170 sites, on r²SCAN's lattice from our DFT code, with one mean-value k-point, a cutoff of 405 eV and the PAW files Fe_pv, Ga_d_GW, Hf_sv and O. The starting structure and the spin came from an earlier search over sites, shapes and spins, in r²SCAN and HSE06 in our DFT code. HSE06 relaxed it at that spin, aiming at forces under 0.05 eV/Å. Each method was then made self-consistent at that one structure and spin, from HSE06's orbitals. To show the one k-point's error, which is probably smaller in the hybrids, PBEsol was also run on a 2×2×2 Monkhorst–Pack mesh. The contact term includes VASP's perturbative term for the core's polarisation at Fe and O, which VASP finds with a GGA's potential in every method. It leaves out the frozen core's polarisation at Ga and Hf. No quadrupole coupling is given for Hf, as the field gradient there depends too much on the PAW file or on spin–orbit coupling. No zero-field splitting is given, since this method can't give one for spins on heavier atoms or on separate anions. The calculation is scalar-relativistic, with no spin–orbit coupling, and so has no g shift and no orbital term. It has no vibrations either. Nuclear spins, moments and abundances are from EasySpin's table, after Stone (IAEA INDC(NDS)-0658 and 0650).", "lab_check": "For transition-metal guests' own nuclei, the method missed its check against 28 measured couplings: HSE06's median error in a coupling's size was 39%, with 8 within 30%. DD-PBE0's was 39%, r²SCAN's 51% and PBEsol's 48%. Even the 16 d³ and d⁵ ions of V to Fe, which have little orbital moment, were all too small in size in HSE06, by 30 to 57%. The 5 d⁷ and d⁸ ions of Co, Ni and Cu, whose orbital term is left out, were all too large, by 15 to 216%. For nuclei other than transition-metal guests' own, the method passed its check against 73 measured couplings of 45 centres: HSE06's median error in a coupling's size was 7%, with 65 within 30%. DD-PBE0's was 7%, r²SCAN's 10% and PBEsol's 19%. HSE06's median error in 16 measured quadrupole couplings' sizes was 8%, and 58 of 71 centres had the point group of their source's model. Signs weren't checked, and many of the measured values were read from abstracts or from others' tables. Another 8 measured centres have no finished calculation.", "known_error": "In tests in HSE06 on a few centres, the largest coupling of the atom with the most spin changed by up to 7% in a cell twice as large (5 centres, in SiC, AlN, Si₃N₄ and HfO₂), by up to 3% with a higher cutoff and finer grids (9 centres), and by under 1% when relaxed further (10). In the first two of those tests, weaker couplings changed by up to 11% and 6%. All of those were at the Γ point. For five more centres in smaller cells of InGaZnO₄, In₂O₃ and ZnO, three of them at a mean-value point, the higher cutoff and finer grids changed none by over 4%. In narrower gaps the spin reaches further, and the errors are larger: for Se⁺ in Si, in PBEsol, 512 sites on a mesh changed the nearest Si's coupling by about 20%, and a weaker one by over a factor of two. Each PAW file was tested on a few small radicals or free ions, against all-electron X2C in PySCF in the same functional, with the coupling's operator by our own code. Each isotope below has VASP's error in a for the worst test with s-like spin, and for the worst with pure p or d spin, whose a comes from polarisation alone, where there was such a test. Those errors are percentages of the all-electron HSE06 value, and a positive one lies on the side away from zero. With p or d spin, much of r²SCAN's and PBEsol's difference from HSE06 in a is this error in the core's treatment, so b and the atoms' spins compare the functionals more fairly. The field gradients weren't tested in that way. Quadrupole couplings of B, Zn, Ga, Ge and In may be somewhat off. Searching 61 defects again, with three times the random moves, found a lower state at 7 of their 183 stable charges (4%).", "definitions": "Couplings are for H = S·A·I, with the state's whole spin S, and include the sign of the isotope's magnetic moment. The isotropic part a is the contact term. The axial part b is half of the dipolar principal value of largest size, so an axial tensor has a + 2b along its axis and a − b across it. At g = 2, 28.0 MHz splits a line by 1 mT. Vzz is the electric field gradient's principal value of largest size, and η is |Vxx − Vyy|/|Vzz|. In the methods other than HSE06, b and Vzz are from the principal values whose axes lie nearest to HSE06's. An atom's spin is the net spin, in electrons, of all the space that is nearer to it than to any other atom, so a vacancy's is shared among its neighbours. The parts by angular momentum are those within its PAW sphere, which misses much of a diffuse orbital and can take in some of a neighbour's. Places are in Å from the defect's middle. They and the axes are in the Cartesian frame of the primitive cell below. A small v is a vacancy.", "notes": ["Spin lies in the d shell of Fe. Except in high-spin d⁵ and octahedral d³, the missing orbital term can change its couplings by up to a factor of three, or even their sign."], "structure_in_HSE06": {"in_words": "One Fe lies on a 6-fold site of Ga, with 6 O at 2.00 to 2.25 Å. One Hf lies on a 6-fold site of Ga, with 6 O at 1.96 to 2.20 Å. Those two atoms are 3.02 Å apart.", "atoms_as_element_x_y_z_spin": ["Fe 0.00 -1.51 0.02 3.71", "Hf 0.00 1.51 -0.02 -0.01", "O 0.45 0.10 -1.31 0.04", "O -1.97 -1.45 -0.35 0.06", "O -2.00 1.56 -0.35 0.00", "O 0.34 3.16 -1.18 0.00", "O 0.43 -3.12 -1.18 0.05", "O -0.13 0.14 1.54 0.03", "O 1.95 -1.45 0.77 0.05", "O 1.98 1.59 0.70 0.00", "O -0.13 -3.12 1.48 0.04", "O -0.15 3.14 1.45 0.00"]}, "spin_on_all_atoms_by_element": {"HSE06": {"Fe": 3.71, "Ga": 0.02, "Hf": -0.01, "O": 0.28}, "DD-PBE0": {"Fe": 3.71, "Ga": 0.02, "Hf": -0.01, "O": 0.28}, "r²SCAN": {"Fe": 3.66, "Ga": 0.02, "Hf": -0.01, "O": 0.33}, "PBEsol": {"Fe": 3.6, "Ga": 0.01, "Hf": -0.02, "O": 0.4}, "PBEsol on the mesh": {"Fe": 3.64, "Ga": -0.02, "Hf": -0.01, "O": 0.39}}, "isotopes": {"⁵⁷Fe": {"I": "1/2", "γ/2π_MHz/T": 1.379, "natural_abundance_percent": 2.119, "tests_on_radicals": {"with pure d spin": {"all_electron_a_in_HSE06_MHz": -40.0, "VASP's_error_percent": {"HSE06": -3, "r²SCAN": 23, "PBEsol": 2}}}}, "¹⁷⁷Hf": {"I": "7/2", "γ/2π_MHz/T": 1.728, "Q_barn": 3.37, "natural_abundance_percent": 18.6, "tests_on_radicals": {"with pure d spin": "none", "with s-like spin": {"all_electron_a_in_HSE06_MHz": 511, "VASP's_error_percent": {"HSE06": 10, "r²SCAN": 10, "PBEsol": 12}}, "VASP's_error_in_b_in_HSE06_percent": -7}}, "¹⁷O": {"I": "5/2", "γ/2π_MHz/T": -5.774, "Q_barn": -0.0256, "natural_abundance_percent": 0.038, "tests_on_radicals": {"with s-like spin": {"all_electron_a_in_HSE06_MHz": -275, "VASP's_error_percent": {"HSE06": 3, "r²SCAN": 15, "PBEsol": 6}}, "with pure p spin": {"all_electron_a_in_HSE06_MHz": -58.8, "VASP's_error_percent": {"HSE06": 5, "r²SCAN": 69, "PBEsol": 19}}, "VASP's_error_in_b_in_HSE06_percent": 2}}, "⁶⁹Ga": {"I": "3/2", "γ/2π_MHz/T": 10.248, "Q_barn": 0.171, "natural_abundance_percent": 60.108, "tests_on_radicals": {"with s-like spin": {"all_electron_a_in_HSE06_MHz": 1783, "VASP's_error_percent": {"HSE06": -1, "r²SCAN": -3, "PBEsol": 0}}, "with pure p spin": {"all_electron_a_in_HSE06_MHz": -310, "VASP's_error_percent": {"HSE06": 22, "r²SCAN": 31, "PBEsol": 5}}, "VASP's_error_in_b_in_HSE06_percent": -2}}}, "about_the_shells": "No symmetry was imposed on the runs. The approximate point group has those of the crystal's operations that keep the nearby atoms within 0.07 Å (0.2 Å in a flexible network, if its bonds match), and the main spins and their couplings within 15%, in HSE06 or on a mesh if one was run. Spins and tensors are averaged over it, since the supercell and its k-point often have less symmetry than the defect. Where they split like nuclei by more than that, the group found is too low. A shell is the nuclei of one element that lie about as far from the defect's middle and whose principal values match within about 5% of the largest, by symmetry or by chance. Its values are their mean, and its place, neighbours and axis are those of one of them. Only the defect's own atoms, those with the most spin and the most strongly coupled are given, and none that lies nearly as close to the defect's image in the next cell. The values are for one frozen structure, whose spin can be gathered on fewer atoms than ESR finds. A real centre that hops or tunnels between like distortions shows their average, and one on another of the host's sites may differ.", "approximate_point_group": "C1", "shells": [{"nucleus": "⁵⁷Fe", "count": 1, "role": "the defect's own and the one with the most spin in HSE06", "place_Å": "0.00 -1.51 0.02", "neighbours": "6 O at 2.00 to 2.25 Å", "spin_on_each_atom": {"HSE06": 3.705, "DD-PBE0": 3.71, "r²SCAN": 3.659, "PBEsol": 3.599, "PBEsol on the mesh": 3.642}, "spin_in_its_sphere_in_HSE06": {"s": 0.015, "p": 0.017, "d": 3.642}, "isotropic_a_MHz": {"HSE06": -21.2, "DD-PBE0": -21.4, "r²SCAN": -17.8, "PBEsol": -17.7, "PBEsol on the mesh": -17.9}, "core's_part_of_a_in_HSE06_MHz": -31.3, "axial_b_MHz": {"HSE06": 5.77, "DD-PBE0": 5.79, "r²SCAN": 5.28, "PBEsol": 5.04, "PBEsol on the mesh": 4.7}, "principal_values_in_HSE06_MHz": [-28.2, -25.7, -9.62], "axis_of_b_in_HSE06": "0.98 0.08 0.19"}, {"nucleus": "¹⁷⁷Hf", "count": 1, "role": "the defect's own", "place_Å": "0.00 1.51 -0.02", "from_the_nearest_atom_with_the_most_spin_Å": 3.02, "neighbours": "6 O at 1.96 to 2.20 Å", "spin_on_each_atom": {"HSE06": -0.007, "DD-PBE0": -0.007, "r²SCAN": -0.015, "PBEsol": -0.016, "PBEsol on the mesh": -0.013}, "spin_in_its_sphere_in_HSE06": {"d": -0.007}, "isotropic_a_MHz": {"HSE06": -0.2, "DD-PBE0": -0.22, "r²SCAN": 0.28, "PBEsol": 0.78, "PBEsol on the mesh": 0.23}, "axial_b_MHz": {"HSE06": 0.05, "DD-PBE0": 0.05, "r²SCAN": 0.05, "PBEsol": -0.02, "PBEsol on the mesh": 0.06}, "principal_values_in_HSE06_MHz": [-0.26, -0.25, -0.1], "axis_of_b_in_HSE06": "-0.28 0.96 0.00"}, {"nucleus": "¹⁷O", "count": 1, "place_Å": "-1.97 -1.45 -0.35", "from_the_nearest_atom_with_the_most_spin_Å": 2.0, "neighbours": "2 Ga at 1.82 Å and 1 Fe at 2.00 Å", "spin_on_each_atom": {"HSE06": 0.06, "DD-PBE0": 0.059, "r²SCAN": 0.072, "PBEsol": 0.088, "PBEsol on the mesh": 0.091}, "spin_in_its_sphere_in_HSE06": {"s": 0.006, "p": 0.032}, "isotropic_a_MHz": {"HSE06": -13.2, "DD-PBE0": -13.1, "r²SCAN": -16.4, "PBEsol": -15.2, "PBEsol on the mesh": -14.9}, "core's_part_of_a_in_HSE06_MHz": 1.25, "axial_b_MHz": {"HSE06": -1.13, "DD-PBE0": -1.13, "r²SCAN": -1.2, "PBEsol": -1.07, "PBEsol on the mesh": -1.13}, "principal_values_in_HSE06_MHz": [-15.4, -12.8, -11.3], "axis_of_b_in_HSE06": "0.99 -0.02 0.16", "quadrupole_coupling_eQVzz/h_MHz": {"HSE06": 6.05, "DD-PBE0": 6.03, "r²SCAN": 5.89, "PBEsol": 5.87, "PBEsol on the mesh": 5.86}, "η_in_HSE06": 0.34}, {"nucleus": "¹⁷O", "count": 1, "place_Å": "0.43 -3.12 -1.18", "from_the_nearest_atom_with_the_most_spin_Å": 2.05, "neighbours": "2 Ga at 1.80 to 1.89 Å and 1 Fe at 2.05 Å", "spin_on_each_atom": {"HSE06": 0.051, "DD-PBE0": 0.05, "r²SCAN": 0.062, "PBEsol": 0.081, "PBEsol on the mesh": 0.086}, "spin_in_its_sphere_in_HSE06": {"s": 0.005, "p": 0.035}, "isotropic_a_MHz": {"HSE06": -11.7, "DD-PBE0": -11.7, "r²SCAN": -13.6, "PBEsol": -12.8, "PBEsol on the mesh": -12.5}, "core's_part_of_a_in_HSE06_MHz": 1.45, "axial_b_MHz": {"HSE06": -1.84, "DD-PBE0": -1.83, "r²SCAN": -1.96, "PBEsol": -2.05, "PBEsol on the mesh": -2.14}, "principal_values_in_HSE06_MHz": [-15.4, -11.0, -8.78], "axis_of_b_in_HSE06": "-0.29 0.81 0.51", "quadrupole_coupling_eQVzz/h_MHz": {"HSE06": -4.47, "DD-PBE0": -4.47, "r²SCAN": -4.25, "PBEsol": -4.14, "PBEsol on the mesh": -4.1}, "η_in_HSE06": 0.75}, {"nucleus": "¹⁷O", "count": 1, "place_Å": "-0.13 -3.12 1.48", "from_the_nearest_atom_with_the_most_spin_Å": 2.17, "neighbours": "3 Ga at 1.84 to 2.03 Å and 1 Fe at 2.17 Å", "spin_on_each_atom": {"HSE06": 0.036, "DD-PBE0": 0.036, "r²SCAN": 0.042, "PBEsol": 0.052, "PBEsol on the mesh": 0.055}, "spin_in_its_sphere_in_HSE06": {"s": 0.004, "p": 0.024}, "isotropic_a_MHz": {"HSE06": -10.1, "DD-PBE0": -10.0, "r²SCAN": -11.4, "PBEsol": -11.3, "PBEsol on the mesh": -10.7}, "core's_part_of_a_in_HSE06_MHz": 0.97, "axial_b_MHz": {"HSE06": -1.94, "DD-PBE0": -1.93, "r²SCAN": -2.1, "PBEsol": -2.31, "PBEsol on the mesh": -2.4}, "principal_values_in_HSE06_MHz": [-13.9, -8.41, -7.82], "axis_of_b_in_HSE06": "-0.01 0.77 -0.64", "quadrupole_coupling_eQVzz/h_MHz": {"HSE06": 3.24, "DD-PBE0": 3.24, "r²SCAN": 3.1, "PBEsol": 2.92, "PBEsol on the mesh": 2.83}, "η_in_HSE06": 0.97}, {"nucleus": "¹⁷O", "count": 1, "place_Å": "0.45 0.10 -1.31", "from_the_nearest_atom_with_the_most_spin_Å": 2.14, "neighbours": "1 Ga at 1.82 Å, 1 Hf at 1.96 Å and 1 Fe at 2.14 Å", "spin_on_each_atom": {"HSE06": 0.035, "DD-PBE0": 0.035, "r²SCAN": 0.04, "PBEsol": 0.051, "PBEsol on the mesh": 0.055}, "spin_in_its_sphere_in_HSE06": {"s": 0.004, "p": 0.024}, "isotropic_a_MHz": {"HSE06": -9.99, "DD-PBE0": -9.96, "r²SCAN": -11.4, "PBEsol": -10.7, "PBEsol on the mesh": -10.5}, "core's_part_of_a_in_HSE06_MHz": 0.92, "axial_b_MHz": {"HSE06": -1.59, "DD-PBE0": -1.59, "r²SCAN": -1.67, "PBEsol": -1.7, "PBEsol on the mesh": -1.79}, "principal_values_in_HSE06_MHz": [-13.2, -9.05, -7.76], "axis_of_b_in_HSE06": "0.23 0.82 -0.53", "quadrupole_coupling_eQVzz/h_MHz": {"HSE06": -3.39, "DD-PBE0": -3.38, "r²SCAN": -3.27, "PBEsol": -3.34, "PBEsol on the mesh": -3.35}, "η_in_HSE06": 0.58}, {"nucleus": "¹⁷O", "count": 1, "place_Å": "1.95 -1.45 0.77", "from_the_nearest_atom_with_the_most_spin_Å": 2.1, "neighbours": "3 Ga at 1.85 to 2.07 Å and 1 Fe at 2.10 Å", "spin_on_each_atom": {"HSE06": 0.05, "DD-PBE0": 0.049, "r²SCAN": 0.059, "PBEsol": 0.069, "PBEsol on the mesh": 0.071}, "spin_in_its_sphere_in_HSE06": {"s": 0.004, "p": 0.029}, "isotropic_a_MHz": {"HSE06": -9.34, "DD-PBE0": -9.32, "r²SCAN": -11.3, "PBEsol": -9.89, "PBEsol on the mesh": -9.36}, "core's_part_of_a_in_HSE06_MHz": 1.22, "axial_b_MHz": {"HSE06": -1.84, "DD-PBE0": -1.83, "r²SCAN": -2.14, "PBEsol": -2.24, "PBEsol on the mesh": -2.34}, "principal_values_in_HSE06_MHz": [-13.0, -7.57, -7.43], "axis_of_b_in_HSE06": "0.91 0.03 0.40", "quadrupole_coupling_eQVzz/h_MHz": {"HSE06": -3.21, "DD-PBE0": -3.21, "r²SCAN": -3.06, "PBEsol": -3.01, "PBEsol on the mesh": -2.95}, "η_in_HSE06": 0.88}, {"nucleus": "⁶⁹Ga", "count": 1, "place_Å": "-3.00 0.02 -0.64", "from_the_nearest_atom_with_the_most_spin_Å": 3.43, "neighbours": "4 O at 1.82 to 1.86 Å", "spin_on_each_atom": {"HSE06": 0.006, "DD-PBE0": 0.005, "r²SCAN": 0.007, "PBEsol": 0.008, "PBEsol on the mesh": 0.008}, "spin_in_its_sphere_in_HSE06": {"s": 0.002, "p": 0.003, "d": 0.001}, "isotropic_a_MHz": {"HSE06": 10.2, "DD-PBE0": 9.94, "r²SCAN": 13.9, "PBEsol": 15.5, "PBEsol on the mesh": 12.8}, "axial_b_MHz": {"HSE06": 0.69, "DD-PBE0": 0.69, "r²SCAN": 0.75, "PBEsol": 0.84, "PBEsol on the mesh": 0.86}, "principal_values_in_HSE06_MHz": [11.6, 9.78, 9.27], "axis_of_b_in_HSE06": "-0.59 0.79 -0.17", "quadrupole_coupling_eQVzz/h_MHz": {"HSE06": 24.8, "DD-PBE0": 24.9, "r²SCAN": 24.1, "PBEsol": 23.8, "PBEsol on the mesh": 23.7}, "η_in_HSE06": 0.71}], "agreement_between_methods": {"about": "Each is against HSE06. The overlap is 1 − Σ|s − s′|/Σ(|s| + |s′|) over all atoms, and is 1 where their spins are the same. The counts and the mean are over the shells above that have a principal value of 5 MHz or more in HSE06, and the mean is of the changes' sizes, in the principal value whose axis lies nearest to that of HSE06's largest. DD-PBE0 has nearly HSE06's share of exact exchange in this host, so their agreement is little test.", "DD-PBE0": {"overlap_of_the_atoms'_spins": 1.0, "shells_with_the_same_sign_of_a": "7 of 7", "same_strongest_shell": true, "mean_change_in_the_largest_principal_value_percent": 1}, "r²SCAN": {"overlap_of_the_atoms'_spins": 0.99, "shells_with_the_same_sign_of_a": "7 of 7", "same_strongest_shell": true, "mean_change_in_the_largest_principal_value_percent": 18}, "PBEsol": {"overlap_of_the_atoms'_spins": 0.96, "shells_with_the_same_sign_of_a": "7 of 7", "same_strongest_shell": true, "mean_change_in_the_largest_principal_value_percent": 17}}, "host_crystal": {"space_group": "C2/m", "primitive_cell_Å": ["0.0000 3.0398 0.0000", "-1.3888 0.0000 5.6410", "6.1283 -1.5199 0.0022"], "supercell_matrix": [[-2, -2, -1], [-4, 1, 0], [1, -1, -2]], "nearest_image_Å": 12.6}, "run_times": ["a rough start in PBEsol or PBEsol+U, an HSE06 relaxation, and the couplings in HSE06 and then in the three other methods, and in PBEsol on a mesh, in VASP (170 atoms): 39,719 s on 32 vCPUs (AMD EPYC)."]}